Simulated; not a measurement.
{"formula": "C14H10Au2CuN6", "space_group": "P2_1/c", "property": "orbital make-up of the electronic states", "method": {"name": "r²SCAN+rVV10, with Löwdin's projections of the states", "program": "our DFT code", "known_error": "In our tests on 61 crystals, our DFT code and VASP agreed within 0.05 eV on a centre and 1 point on a share nine times in ten, but another choice of orbitals often changes a share by 10 to 60% of itself, and typically moves a centre by 0.1 eV, or by 0.3 for an early metal's d and 0.7 for a metal's p."}, "notes": ["Our DFT code projects the states on free atoms' orbitals, made orthogonal by Löwdin's method, and our own script averages over energy, so counts and shares are approximate.", "A shell's centre is the mean energy of the middle 80% of its filled states, over all its element's atoms, and its marks are the means around their 10% and 90% points. Its count includes its share of the bonds, so a formally empty shell has one too.", "Energies are from the valence-band top, and states are counted down to −12 eV. A shell may have gaps between its marks, so its centre is a mean and needn't be a level. Weight in a distant band can pull a mark far out, and the centre too.", "The shares of the highest filled and the lowest empty state are means over any states that are degenerate with them. Those within 0.3 eV can differ, since a flatter band nearby can outweigh that state.", "The rest of the states lies in shells that aren't named, such as most elements' outer s, or in no orbital, as between the atoms. Most metals' empty p shells aren't projected on, so their neighbours' counts and shares take in part of that weight.", "These states are calculated without spin–orbit coupling, which would split Au 5d.", "The remaining notes are on the crystal's structure and ground state.", "Without a U, the gap in r²SCAN+rVV10 of a compound with moments on an open d shell can be several times too narrow.", "r²SCAN+rVV10 can choose the wrong magnetic order, or give one to a crystal that really has none."], "caution": "Some of these results are doubtful; see the notes after them.", "values": {"filled_shells": {"Cu 3d": {"electrons_per_atom": 9.3, "centre_eV": -1.9, "lower_mark_eV": -4.5, "upper_mark_eV": -0.3}, "Au 5d": {"electrons_per_atom": 9.5, "centre_eV": -2.46, "lower_mark_eV": -5.4, "upper_mark_eV": -1.4}, "C 2p": {"electrons_per_atom": 2.8, "centre_eV": -4.59, "lower_mark_eV": -9.3, "upper_mark_eV": -1.5}, "N 2p": {"electrons_per_atom": 3.6, "centre_eV": -3.72, "lower_mark_eV": -7.6, "upper_mark_eV": -1.5}, "H 1s": {"electrons_per_atom": 0.7, "centre_eV": -6.02, "lower_mark_eV": -10.2, "upper_mark_eV": -3.2}}, "shares_within_0.3_eV_of_the_valence_band_top_percent": {"Cu 3d": 51, "N 2p": 24, "C 2p": 6, "H 1s": 2, "Au 5d": 1, "the rest": 16}, "shares_within_0.3_eV_of_the_conduction_band_bottom_percent": {"Cu 3d": 59, "N 2p": 20, "C 2p": 4, "H 1s": 2, "the rest": 14}, "shares_of_the_highest_filled_state_percent": {"N 2p": 35, "Cu 3d": 32, "C 2p": 9, "H 1s": 3, "Au 5d": 1, "the rest": 19}, "shares_of_the_lowest_empty_state_percent": {"Cu 3d": 59, "N 2p": 20, "C 2p": 4, "H 1s": 2, "the rest": 15}, "other_spins_edge_below_the_valence_band_top_eV": 0.01, "other_spins_edge_above_the_conduction_band_bottom_eV": 1.32, "top_and_bottom_have_opposite_spins": true}, "structure": {"cell": {"a": 7.236, "b": 13.611, "c": 8.166, "beta": 91.22}, "sites": [["Cu", "2a", 0, 0, 0], ["Au", "4e", 0.4533, 0.2511, 0.2337], ["C", "4e", 0.1153, 0.0869, 0.6923], ["C", "4e", 0.1864, 0.0914, 0.5361], ["C", "4e", 0.195, 0.5767, 0.2178], ["C", "4e", 0.27, 0.5775, 0.0634], ["C", "4e", 0.2649, 0.0078, 0.4701], ["C", "4e", 0.2679, 0.1629, 0.1312], ["C", "4e", 0.3564, 0.6652, 0.6595], ["N", "4e", 0.1185, 0.0042, 0.7805], ["N", "4e", 0.1584, 0.1097, 0.0755], ["N", "4e", 0.2406, 0.6184, 0.5972], ["H", "4e", 0.0508, 0.1499, 0.7487], ["H", "4e", 0.1773, 0.1594, 0.4676], ["H", "4e", 0.1939, 0.6415, 0.2948], ["H", "4e", 0.3288, 0.6448, 0.0163], ["H", "4e", 0.3189, 0.0083, 0.3474]], "relaxed_in": "r²SCAN+rVV10", "starting_structure": "a measured one from the Crystallography Open Database"}, "ground_state": {"method": "r²SCAN+rVV10", "program": "our DFT code", "energy_above_hull_meV_per_atom": 299, "magnetic_order": "ferromagnetic", "kind_of_order_is_decided_in_this_method": false}, "notes_on_the_results": {"notes": ["What a shell has below the lowest energy that is counted, as in the 2s bands of N, O and F, is left out, so its count can be short. That limit may run through a band here, so the marks and centres of H 1s may depend on it.", "The remaining notes are on the crystal's structure and ground state.", "Its volume ends 6% smaller than in the measured structure from which it began. The calculation leaves out thermal and zero-point expansion.", "The magnetic order is undecided, since the lowest states are too close to rank with confidence. The spins lie 7.2 Å or more apart and hardly couple, so they would be paramagnetic at all but the lowest temperatures."]}, "run_times": {"this_property": ["Our DFT code, r²SCAN+rVV10 single point with density of states (66 atoms, 36 k-points, 224-point k-mesh for the density of states, spin-polarised): 10 min on 16 vCPUs (AMD EPYC)."]}}